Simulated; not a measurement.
{"formula": "RaGdFe2O5", "space_group": "P4/mmm", "property": "Bader charges", "method": {"name": "r²SCAN+U (U = 2.5 eV on Fe), with Bader's analysis of the density", "program": "our DFT code", "known_error": "In our tests on over 100 crystals, our DFT code's and VASP's mean charges of an element differed by 0.01 e in the median, and by about 0.3 e at most, in perchlorates, where our DFT code's match a calculation with all the electrons."}, "notes": ["A Bader charge is not an oxidation state: in a salt it's usually smaller, and in an alloy it also counts how the atoms share the space.", "Our own script averages the atoms' charges, and gives any maximum of the density on a bond between two like atoms of a non-metal or metalloid to those atoms.", "The values leave out spin–orbit coupling.", "The remaining notes are on the crystal's structure and ground state.", "Nearly all the compounds of Ra from which the hull is built are copies of like elements' compounds, so a missing competing phase is likelier than usual.", "In our tests on oxides, the gap in r²SCAN with a U missed measured ones by 0.5 eV on average, and was about as often too wide as too narrow.", "r²SCAN+U can choose the wrong magnetic order, or give one to a crystal that really has none."], "caution": "The crystal's structure or ground state is in some doubt; see the notes after the results.", "values": {"mean_charges_e": {"Ra": 1.59, "Gd": 2.15, "Fe": 1.59, "O": -1.38}, "mean_basin_volumes_Å3": {"Ra": 24.0, "Gd": 13.9, "Fe": 9.5, "O": 12.6}}, "structure": {"cell": {"a": 3.974, "c": 7.57}, "sites": [["Ra", "1a", 0, 0, 0], ["Gd", "1b", 0, 0, 0.5], ["Fe", "2h", 0.5, 0.5, 0.2713], ["O", "1c", 0.5, 0.5, 0], ["O", "4i", 0, 0.5, 0.3108]], "relaxed_in": "r²SCAN+U (U = 2.5 eV on Fe)", "starting_structure": "a guess, made by putting other elements into another crystal's structure, with its cell estimated from like compounds, by learned potentials and a fit to DFT's volumes"}, "ground_state": {"method": "r²SCAN+U", "program": "our DFT code", "energy_above_hull_meV_per_atom": 24, "magnetic_order": "antiferromagnetic"}, "notes_on_the_results": {"notes": ["The remaining notes are on the crystal's structure and ground state.", "The lowest calculated mixture of competing phases rests on the fitted energy of Fe, with which that metal's compounds are usually off by 0.1 eV for each of its atoms, and seldom by over 0.3. Alloys and other metal-rich compounds of Fe are left out in r²SCAN+U, and one of them might lower the mixture."]}, "run_times": {"this_property": ["Our DFT code, r²SCAN+U single point with Bader charges (18 atoms, 200 k-points, spin-polarised): 63 s on 16 vCPUs (Intel Xeon)."]}}